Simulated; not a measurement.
{"formula": "LaUPu2O8", "space_group": "Pmmm", "property": "Bader charges", "method": {"name": "r²SCAN+U (U = 1 eV on uranium and 1 eV on Pu), with Bader's analysis of the density", "program": "our DFT code", "known_error": "In our tests on over 100 crystals, our DFT code's and VASP's mean charges of an element differed by 0.01 e in the median, and by about 0.3 e at most, in perchlorates, where our DFT code's match a calculation with all the electrons."}, "notes": ["A Bader charge is not an oxidation state: in a salt it's usually smaller, and in an alloy it also counts how the atoms share the space.", "Our own script averages the atoms' charges, and gives any maximum of the density on a bond between two like atoms of a non-metal or metalloid to those atoms.", "The values leave out spin–orbit coupling.", "The remaining notes are on the crystal's structure and ground state.", "The ground state's moments on uranium and plutonium are the spins alone, without the orbital moments that spin–orbit coupling brings. The real moments on uranium and plutonium, and their order, may be quite different, or they may vanish.", "In our tests on UO₂, CeO₂ and CeF₃, the gap in r²SCAN+U was about 1 to 3 eV too narrow (against the measured gaps in Chen and Kaltsoyannis, J. Phys. Chem. C 126, 11426, 2022; Lukens et al., Chemical Science, 2023; and Itoh et al., Journal of Luminescence, 2009).", "r²SCAN+U can choose the wrong magnetic order, or give one to a crystal that really has none."], "caution": "The crystal's structure or ground state is in some doubt; see the notes after the results.", "structure": {"cell": {"a": 3.972, "b": 5.443, "c": 7.555}, "sites": [["La", "1a", 0, 0, 0], ["U", "1c", 0, 0, 0.5], ["Pu", "2t", 0.5, 0.5, 0.2524], ["O", "2o", 0.5, 0.2676, 0], ["O", "2p", 0.5, 0.2411, 0.5], ["O", "4u", 0, 0.2521, 0.2728]], "relaxed_in": "r²SCAN+U (U = 1 eV on uranium and 1 eV on Pu)", "starting_structure": "a calculated one from the Alexandria database"}, "values": {"mean_charges_e": {"La": 2.16, "U": 2.87, "Pu": 2.51, "O": -1.26}, "mean_basin_volumes_Å3": {"La": 17.1, "U": 14.8, "Pu": 15.6, "O": 12.5}}, "ground_state": {"method": "r²SCAN+U", "program": "our DFT code", "energy_above_hull_meV_per_atom": 29, "magnetic_order": "antiferromagnetic"}, "notes_on_the_results": {"notes": ["The remaining notes are on the crystal's structure and ground state.", "An order of the f orbitals shifts atoms by up to 0.02 Å, which is averaged out in the structure that is given."]}, "run_times": {"this_property": ["Our DFT code, r²SCAN+U single point with Bader charges (24 atoms, 128 k-points, spin-polarised): 2.3 min on 16 vCPUs (Intel Xeon)."]}}